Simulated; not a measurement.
{"formula": "Ag3Au4Al2", "space_group": "C2/m", "property": "optical response and colour of a metal", "method": {"name": "r²SCAN", "program": "dft", "known_error": "In our tests on 21 metals, its reflectance near 633 nm missed the measured one by 4 percentage points in the median, but by 19 to 28 in copper, TiN and AuAl₂, and in an earlier test by 38 in VN."}, "notes": ["The spectrum is that of independent particles, without local fields or spin–orbit coupling. The free electrons' damping isn't calculated, but taken as 0.1 eV. The transitions between bands are smeared by 0.1 eV, and their lifetimes, which would smooth peaks and dips, are left out.", "A reflectance is a flat surface's at normal incidence, and the colour is that of its mirror reflection in daylight. They and ε are means over polarisations. The film is free-standing and has that mean ε, and the sunlight is AM1.5G. The sphere is far smaller than the wavelength, and a value for a range is a mean over photon energy.", "r²SCAN puts the filled d bands of Ag and Au too high, so any transitions from them begin too low, in a true metal by some tenths of an eV.", "The lowest plasmon is taken as the first energy at which ε₁ rises through zero with an ε₂ under 2, or under 5 if that zero is sharp."], "structure": {"cell": {"a": 9.586, "b": 3.523, "c": 9.447, "beta": 107.18}, "sites": [["Ag", "2a", 0, 0, 0], ["Ag", "4i", 0.3417, 0, 0.4477], ["Au", "4i", 0.0147, 0, 0.3131], ["Au", "4i", 0.3103, 0, 0.1204], ["Al", "4i", 0.3239, 0, 0.7656]], "relaxed_in": "r²SCAN", "starting_structure": "a calculated one from the Alexandria database"}, "values": {"unscreened_plasma_energy_of_free_electrons_eV": 6.38, "least_unscreened_plasma_energy_over_polarisations_eV": 5.7, "polarisation_of_plasmon_and_onset": "in the direction in which the crystal conducts best", "lowest_plasmon_eV": null, "interband_onset_eV": null, "reflectance_percent": {"450 nm": 61, "550 nm": 72, "633 nm": 77, "650 nm": 78}, "permittivity_at_633_nm": {"ε1": -18, "ε2": 13}, "interband_ε2": {"0.5 eV": 83, "0.75 eV": 62, "1 eV": 53, "1.25 eV": 36, "1.5 eV": 25, "2 eV": 12, "3 eV": 7.6, "5 eV": 4.2}, "plasmonic_quality_−ε1/ε2_at_633_nm": 1.3, "colour_CIELAB": {"L*": 88, "a*": 0, "b*": 9, "C*": 9}, "sunlight_absorbed_by_an_opaque_piece_percent": 24, "daylight_through_a_10_nm_film_percent": 31, "width_of_hyperbolic_range_eV": 0.0, "absorption_of_a_small_sphere_in_water_um2_per_um3": {"400 to 700 nm": 21, "700 to 1350 nm": 2.6}, "mean_interband_ε2_from_800_to_2500_nm": 50}, "ground_state": {"method": "r²SCAN", "program": "dft", "energy_above_hull_meV_per_atom": 54, "magnetic_order": "none"}, "notes_on_the_results": {"notes": ["The free electrons' plasma energy is 6.38 eV (6.8 at 24° from a, 6.6 along b and 5.7 at 41° from c). The plasmon is given for light polarised in the direction in which the crystal conducts best. That polarisation's ε₁ first rises through zero at 5.83 eV, but with an ε₂ of 3.9 that is too damped to count as a plasmon. With such a loss a zero counts only if its width is under a fifth of its energy, and this one's width is 5.15 eV. That polarisation has no plasmon up to 21 eV.", "For light polarised in the direction in which the crystal conducts best, the ε₂ of the transitions between bands is already over 1 at 0.3 eV, the lowest energy that is looked at, so no onset is given.", "At 633 nm, depending on the polarisation, the reflectance runs from 76 to 81%, a contrast of 5 points.", "The absorption of a small sphere of it in water has no strong, clear peak between 0.5 and 5 eV, but rises to 98 μm² per μm³ by 5 eV. The sphere's plasmon needs ε₁ near −3.5 and a small ε₂.", "From 5.82 eV to 6.94 eV, ε₁ is negative for one polarisation and positive for another. But to count as hyperbolic it has to be larger in size than ε₂ in both, and no such range is 0.05 eV wide. Within that stretch it comes nearest at 6.12 eV, where ε is −0.39 + 3.8i at 52° from a and 0.34 + 4.0i at 34° from c."]}, "run_times": {"this_property": ["r²SCAN single point with independent-particle optics (9 atoms, 384 k-points, 192-point k-mesh for the optics, 117 bands, k·p interpolation between the k-points): 1.9 min on 4 vCPUs (AMD EPYC)."]}}